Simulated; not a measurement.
{"formula": "NbAsSe5", "space_group": "P2_1/m", "property": "relaxed structure and formation energy", "method": {"name": "r²SCAN+rVV10", "program": "dft", "known_error": "On layered crystals in our tests, it missed measured formation enthalpies by 0.08 eV per atom and volumes by 1.9% on average. Its competing phases and elements may have used any of our builds. Put on one zero, their energies agreed within 0.13 meV per atom in nine of ten, but about one magnetic run in fifty ended in another state."}, "notes": ["The hull is built from a list of measured and predicted phases of these elements, in the same method. Most of those were relaxed by a learned potential and then loosely by DFT, which in a few left the potential's cell as it was.", "In our tests the cohesive energies of 22 transition metals missed by 0.4 eV per atom on average, and a compound carries its elements' errors in proportion.", "The states at the Fermi level are averaged over about 0.1 eV.", "A label such as Se1 counts that element's sites, in the structure's order.", "The formation energy is relative to bcc Nb, grey As and trigonal Se.", "Our list of phases has no other structure of this formula, so none was compared."], "structure": {"cell": {"a": 9.292, "b": 3.589, "c": 10.565, "beta": 114.52}, "sites": [["Nb", "2e", 0.0893, 0.25, 0.3616], ["As", "2e", 0.3274, 0.25, 0.9035], ["Se", "2e", 0.1135, 0.25, 0.628], ["Se", "2e", 0.4963, 0.25, 0.1586], ["Se", "2e", 0.6784, 0.25, 0.5108], ["Se", "2e", 0.789, 0.25, 0.7548], ["Se", "2e", 0.8749, 0.25, 0.0875]], "relaxed_in": "r²SCAN+rVV10", "before_relaxation": {"source": "a calculated one from the Open Quantum Materials Database", "space_group": "P2_1/m", "cell": {"a": 9.474, "b": 3.601, "c": 10.612, "beta": 115.02}, "sites": [["Nb", "2e", 0.0896, 0.25, 0.3616], ["As", "2e", 0.3278, 0.25, 0.9021], ["Se", "2e", 0.1119, 0.25, 0.6283], ["Se", "2e", 0.5019, 0.25, 0.1624], ["Se", "2e", 0.6796, 0.25, 0.5085], ["Se", "2e", 0.7921, 0.25, 0.7565], ["Se", "2e", 0.8731, 0.25, 0.0873]]}}, "values": {"formation_energy_eV_per_atom": -0.481, "energy_above_hull_meV_per_atom": 28, "cohesive_energy_eV_per_atom": 3.82, "band_gap_eV": 0.0, "states_at_fermi_level_per_eV_per_atom": 0.28, "unenhanced_sommerfeld_coefficient_mJ_per_K2_per_mol_of_atoms": 0.66, "density_g_per_cm3": 5.83, "volume_Å3_per_atom": 22.89, "magnetic_order": "none", "dimensions_of_bonding": 2, "is_polar": false, "nearest_neighbours_Å": {"Se–Se": 2.35, "As–Se": 2.49, "Nb–Se": 2.64}, "neighbours": {"Nb": "8 Se at 2.64 to 2.75 Å", "As": "6 Se at 2.49 to 2.76 Å [AsSe₆ octahedron, uneven bonds, angles 80 to 96°]", "Se1": "3 Nb (2 at 2.64 and 1 at 2.73 Å) and 1 As at 2.76 Å", "Se2": "3 As (1 at 2.49 and 2 at 2.69 Å)", "Se3 and Se4": "1 Se at 2.35 Å and 2 Nb at 2.68 to 2.70 Å", "Se5": "2 As at 2.63 Å and 1 Nb at 2.75 Å"}, "shortest_distances_of_other_pairs_Å": {"Nb–Nb": 3.59}, "lowest_mixture_of_other_formulas": [{"formula": "NbSe3", "space_group": "P2_1/m", "share_of_atoms": 0.381, "formation_energy_eV_per_atom": -0.801, "structure_is_from": "the Materials Project"}, {"formula": "As2Se3", "space_group": "P2_1/c", "share_of_atoms": 0.357, "formation_energy_eV_per_atom": -0.137, "structure_is_from": "the Materials Project"}, {"formula": "Nb2Se9", "space_group": "P-1", "share_of_atoms": 0.262, "formation_energy_eV_per_atom": -0.589, "structure_is_from": "the Materials Project"}], "energy_above_that_mixture_meV_per_atom": 28}, "notes_on_the_results": {"notes": ["DFT reaches this structure both by itself and after a learned potential has taken the relaxation's first steps. No distortion of lower symmetry was looked for, except any that an order of spins or orbitals brings, so the crystal may be unstable against one.", "Through its 8 Se, Nb shares faces with 2 Nb, edges with 2 Nb and 2 As, and a corner with 1 As. Through its 6 Se, As shares edges with 2 Nb and 4 As, and a corner with 1 Nb.", "The strongest bonds, judged by their lengths, form layers, and the shortest contact between those is Se–Se at 3.27 Å.", "No lower state came from starting with parallel or opposed spins.", "It has no gap, as the valence and conduction bands overlap, by at least 0.49 eV."]}, "run_times": {"relaxation_and_ground_state": ["The learned potential PET-MAD, first guess at the structure, which DFT may not use (14 atoms): 13 s on 4 vCPUs (Intel Xeon).", "r²SCAN+rVV10 single point, 2 runs (14 atoms, 32 k-points, spin-polarised): 28 to 36 s each on 4 vCPUs (AMD EPYC).", "r²SCAN+rVV10 single point, 10 runs (light settings): from 8 s (14 atoms, 100 k-points) to 25 s (28 atoms, 60 k-points, spin-polarised) on 16 vCPUs (AMD EPYC), summing to 2.6 min.", "r²SCAN+rVV10 relaxation, 5 runs (14 atoms): from 29 s (120 k-points, 10 steps) to 74 s (140 k-points, spin-polarised, 9 steps) on 16 vCPUs, summing to 4.1 min.", "r²SCAN+rVV10 single point with band energies, 3 runs (14 atoms, 144 k-points): from 14 s (bands at 26 k-points) to 28 s (bands at 214 k-points) on 16 vCPUs (AMD EPYC), summing to 56 s.", "Together these used 2.1 vCPU-hours."]}}